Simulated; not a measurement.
{"formula": "CsRb4H5", "space_group": "Immm", "property": "Bader charges", "method": {"name": "r²SCAN+rVV10, with Bader's analysis of the density", "program": "our DFT code", "known_error": "In our tests on over 100 crystals, our DFT code's and VASP's mean charges of an element differed by 0.01 e in the median, and by about 0.3 e at most, in perchlorates, where our DFT code's match a calculation with all the electrons."}, "notes": ["A Bader charge is not an oxidation state: in a salt it's usually smaller, and in an alloy it also counts how the atoms share the space.", "Our own script averages the atoms' charges, and gives any maximum of the density on a bond between two like atoms of a non-metal or metalloid to those atoms.", "The remaining notes are on the crystal's structure and ground state.", "The gap in r²SCAN+rVV10 is typically 20 to 30% too narrow, by our tests."], "values": {"mean_charges_e": {"Cs": 0.75, "Rb": 0.77, "H": -0.77}, "mean_basin_volumes_Å3": {"Cs": 41.4, "Rb": 32.0, "H": 20.7}}, "structure": {"cell": {"a": 4.243, "b": 6.037, "c": 21.309}, "sites": [["Cs", "2a", 0, 0, 0], ["Rb", "4i", 0, 0, 0.2026], ["Rb", "4i", 0, 0, 0.3986], ["H", "2d", 0.5, 0, 0.5], ["H", "4j", 0.5, 0, 0.1073], ["H", "4j", 0.5, 0, 0.3017]], "relaxed_in": "r²SCAN+rVV10", "starting_structure": "a calculated one from the Alexandria database"}, "ground_state": {"method": "r²SCAN+rVV10", "program": "our DFT code", "energy_above_hull_meV_per_atom": 6, "magnetic_order": "none"}, "run_times": {"this_property": ["Our DFT code, r²SCAN+rVV10 single point with Bader charges (10 atoms, 200 k-points): 14 s on 4 vCPUs (Intel Xeon)."]}}